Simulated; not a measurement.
{"formula": "Li4NiHgSn2", "space_group": "P-4m2", "property": "band gap", "method": {"name": "HSE06, without phonons or spin–orbit coupling", "program": "dft", "known_error": "In our tests HSE06 closed several narrow gaps, of up to 0.3 eV, and an optical one of 0.75 eV. A zero can also be false where the real crystal has a lower symmetry."}, "values": {"band_gap_eV": 0.0, "band_gap_with_spin_orbit_eV": null}, "structure": {"cell": {"a": 4.476, "c": 6.612}, "sites": [["Li", "1a", 0, 0, 0], ["Li", "1c", 0.5, 0.5, 0.5], ["Li", "2g", 0, 0.5, 0.2313], ["Ni", "1b", 0.5, 0.5, 0], ["Hg", "1d", 0, 0, 0.5], ["Sn", "2g", 0, 0.5, 0.7864]], "relaxed_in": "r²SCAN", "starting_structure": "a calculated one from the Open Quantum Materials Database"}, "ground_state": {"method": "r²SCAN", "program": "dft", "energy_above_hull_meV_per_atom": 16, "band_gap_eV": 0.0, "band_gap_with_spin_orbit_eV": 0.0, "magnetic_order": "none"}, "notes_on_the_results": {"notes": ["HSE06 with spin–orbit coupling wasn't run, since so plain a metal would have no gap with it either."]}, "run_times": {"this_property": ["HSE06 single point with band energies (8 atoms, 108 k-points, bands at 6 k-points): 21 s on 16 vCPUs (Intel Xeon)."]}}